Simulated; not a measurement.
{"formula": "Na3NpHf2N6", "space_group": "C2/m", "property": "Mössbauer parameters", "of": {"nucleus": "237Np"}, "method": {"name": "r²SCAN", "program": "dft", "known_error": "In our tests its isomer shifts missed 6 measured ones by 6 mm/s on average, of a range of 92."}, "notes": ["The parameters are for atoms at rest. They are calculated with harder PAW data than usual. Velocities are for the γ ray of 59.54 keV. The coupling is eQVzz, for the ground level's tabulated quadrupole moment Q of +3886 mb (Stone, IAEA, INDC(NDS)-0833, 2021).", "The isomer shift is against NpAl₂, from the density at the nucleus by a straight line that is fitted to the measured shifts of 6 sites. So few sites, of which only one is in a metal, make the known error itself unsure. The one of Np(VI) was missed by 16 mm/s when it was left out of the fit. We haven't compared this nucleus's calculated couplings with measured ones.", "Spin–orbit coupling is left out, which can move the gradients at and beside Np and Hf. In our tests it moved some heavy elements' by next to nothing, and Bi's in Bi₂Se₃ by over half.", "The remaining notes are on the crystal's structure and ground state.", "With spin–orbit coupling a gap in r²SCAN is usually too narrow, so it needn't be nearer the real one than the gap without."], "values": {"sites": {"Np": {"isomer_shift_mm_per_s": -68, "quadrupole_coupling_mm_per_s": null}}}, "structure": {"cell": {"a": 5.681, "b": 9.85, "c": 5.951, "beta": 108.57}, "sites": [["Na", "2a", 0, 0, 0], ["Na", "4g", 0, 0.3322, 0], ["Np", "2d", 0, 0.5, 0.5], ["Hf", "4h", 0, 0.1668, 0.5], ["N", "4i", 0.2417, 0, 0.6895], ["N", "8j", 0.2247, 0.3388, 0.6909]], "relaxed_in": "r²SCAN", "starting_structure": "a calculated one from the Alexandria database"}, "ground_state": {"method": "r²SCAN", "program": "dft", "energy_above_hull_meV_per_atom": 29, "magnetic_order": "none"}, "notes_on_the_results": {"notes": ["At Np the calculation gives a quadrupole coupling eQVzz of +93.99 mm/s, from Vzz = +48.0 at 59° to its shortest bond (to N) and η = 0.05, with Vzz in 10²¹ V/m².", "No quadrupole coupling is given as a value, since the f shell may be partly filled, and this calculation can't be relied on for which of its orbitals are filled.", "The remaining notes are on the crystal's structure and ground state.", "At its size, the gap in r²SCAN is typically 20 to 40% too narrow, by our tests, and can be under half the real one."]}, "run_times": {"this_property": ["r²SCAN single point with electric field gradients (12 atoms, 294 k-points, 800 eV cutoff): 2.1 min on 4 vCPUs (Intel Xeon)."]}}